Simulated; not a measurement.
{"material": "amorphous Y₀.₈Ca₀.₂O₁.₄ on GaN", "family": "amorphous insulators on GaN and silicon carbide", "design": {"channel": "GaN", "host": "Y", "guest": "Ca", "share": 0.2, "nitrogen": 0}, "what": "one periodic stack of amorphous Y₀.₈Ca₀.₂O₁.₄ and GaN(0001), with two interfaces", "formula": "Ca9Ga120Y36H18N120O72", "method": "Quenched from the melt with the learned potential PET-MAD, and partly relaxed in r²SCAN with the channel's inner planes held. The barriers use this stack's line-up, HSE06 edges for the channel, and dielectric-dependent PBE0 edges for the vibrating glass. The channel is two mirrored halves, whose backs are capped with hydrogen and face each other across a gap.", "check_against_measurements": {"summary": "Barriers for holes were compared with 18 photoemission values from three groups, mostly of simple oxides on GaN. A change of insulator within one group's values was 0.63 eV off, against 1.03 eV for predicting no change, but among the metal oxides alone it was hardly better than predicting no change. Barriers for electrons failed the same check (1.6 eV off, no better than no change), and oxynitrides, the interface's own dipole and the other properties are unchecked.", "properties": {"barrier for holes": {"bar": "missed, with an error in a change of 0.63 eV, where 0.5 was allowed and predicting no change gives 1.03", "least_change_taken_as_resolved": "0.65 eV"}}, "failed": {"barrier for electrons": "an error in a change of 1.63 eV, against a bar of 0.50 and 1.60 for predicting no change"}}, "known_limit": "Against 12 measured cases on GaN and SiC, ten of this method's conduction edges were within about 0.8 eV, as often high as low. MgO's was about 3 eV too low, and that of an oxide of Al and Ti 1.5 eV too high. So a change in the barrier for electrons between insulators was no better than predicting none.", "caveats": ["By our own rule, a cell is partly crystallised if its cations' strongest Bragg peak is over half a perfect crystal's. Glassy ones have 0.15 to 0.4 of it, and some lie between.", "The hybrid's gaps of these glasses can miss those of real films by about 2 eV either way. Silica's is 9.9 eV against a measured 8.9 (Afanas'ev and Stesmans, 2000), and MgO's barriers on GaN are 2.3 eV for holes and 0.1 for electrons, against a measured 1.2 and 2.8 (Supardan and colleagues, 2019)."], "quench_ps": 13.8, "partly_crystallised": false, "strongest_bragg_peak_of_the_cations": 0.315, "barriers_ev": {"electrons": 1.277, "holes": 1.078}, "r2scan_gap_at_one_k_point_ev": 2.38, "largest_force_left_ev_angstrom": 0.027, "structure_from_learned_potential": {"lattice_angstrom": [[9.567, 5.524, 0.0], [-9.567, 5.524, 0.0], [0.0, 0.0, 48.6]], "sites_fractional": [["Ga", 0.0067, 0.5018, 0.5807], ["Ga", 0.1653, 0.8309, 0.5791], ["Ga", 0.9993, 0.0023, 0.5791], ["Ga", 0.1731, 0.3317, 0.5768], ["Ga", 0.3374, 0.6648, 0.5787], ["Ga", 0.3311, 0.1611, 0.5776], ["Ga", 0.5053, 0.51, 0.5741], ["Ga", 0.6746, 0.8446, 0.5778], ["Ga", 0.4969, 0.9938, 0.5781], ["Ga", 0.6619, 0.3321, 0.5801], ["Ga", 0.8337, 0.6675, 0.5689], ["Ga", 0.8347, 0.172, 0.576], ["N", 0.1694, 0.6673, 0.5654], ["N", 0.3304, 0.9957, 0.5643], ["N", 0.1665, 0.1623, 0.564], ["N", 0.3347, 0.5016, 0.5629], ["N", 0.5022, 0.8311, 0.5644], ["N", 0.4983, 0.3343, 0.5648], ["N", 0.6727, 0.6768, 0.5621], ["N", 0.8388, 0.0063, 0.5634], ["N", 0.6616, 0.1667, 0.5647], ["N", 0.8348, 0.4982, 0.566], ["N", 0.0018, 0.8357, 0.5643], ["N", 0.0071, 0.3393, 0.5644], ["Ga", 0.1672, 0.6666, 0.525], ["Ga", 0.3332, 0.9994, 0.5243], ["Ga", 0.1667, 0.1661, 0.5241], ["Ga", 0.3325, 0.5005, 0.5234], ["Ga", 0.4999, 0.8328, 0.5243], ["Ga", 0.4996, 0.3324, 0.5243], ["Ga", 0.6658, 0.6685, 0.5222], ["Ga", 0.8343, 0.0007, 0.5239], ["Ga", 0.6653, 0.1661, 0.5245], ["Ga", 0.8337, 0.4966, 0.5239], ["Ga", 0.0032, 0.8367, 0.5234], ["Ga", 0.0015, 0.3345, 0.5244], ["N", 0.0, 0.5, 0.5107], ["N", 0.1667, 0.8333, 0.5107], ["N", 0.0, 0.0, 0.5107], ["N", 0.1667, 0.3333, 0.5107], ["N", 0.3333, 0.6667, 0.5107], ["N", 0.3333, 0.1667, 0.5107], ["N", 0.5, 0.5, 0.5107], ["N", 0.6667, 0.8333, 0.5107], ["N", 0.5, 0.0, 0.5107], ["N", 0.6667, 0.3333, 0.5107], ["N", 0.8333, 0.6667, 0.5107], ["N", 0.8333, 0.1667, 0.5107], ["Ga", 0.0, 0.5, 0.4704], ["Ga", 0.1667, 0.8333, 0.4704], ["Ga", 0.0, 0.0, 0.4704], ["Ga", 0.1667, 0.3333, 0.4704], ["Ga", 0.3333, 0.6667, 0.4704], ["Ga", 0.3333, 0.1667, 0.4704], ["Ga", 0.5, 0.5, 0.4704], ["Ga", 0.6667, 0.8333, 0.4704], ["Ga", 0.5, 0.0, 0.4704], ["Ga", 0.6667, 0.3333, 0.4704], ["Ga", 0.8333, 0.6667, 0.4704], ["Ga", 0.8333, 0.1667, 0.4704], ["N", 0.1667, 0.6667, 0.4573], ["N", 0.3333, 1.0, 0.4573], ["N", 0.1667, 0.1667, 0.4573], ["N", 0.3333, 0.5, 0.4573], ["N", 0.5, 0.8333, 0.4573], ["N", 0.5, 0.3333, 0.4573], ["N", 0.6667, 0.6667, 0.4573], ["N", 0.8333, 1.0, 0.4573], ["N", 0.6667, 0.1667, 0.4573], ["N", 0.8333, 0.5, 0.4573], ["N", 0.0, 0.8333, 0.4573], ["N", 1.0, 0.3333, 0.4573], ["Ga", 0.1667, 0.6667, 0.417], ["Ga", 0.3333, 1.0, 0.417], ["Ga", 0.1667, 0.1667, 0.417], ["Ga", 0.3333, 0.5, 0.417], ["Ga", 0.5, 0.8333, 0.417], ["Ga", 0.5, 0.3333, 0.417], ["Ga", 0.6667, 0.6667, 0.417], ["Ga", 0.8333, 1.0, 0.417], ["Ga", 0.6667, 0.1667, 0.417], ["Ga", 0.8333, 0.5, 0.417], ["Ga", 0.0, 0.8333, 0.417], ["Ga", 1.0, 0.3333, 0.417], ["N", 0.0, 0.5, 0.4038], ["N", 0.1667, 0.8333, 0.4038], ["N", 0.0, 0.0, 0.4038], ["N", 0.1667, 0.3333, 0.4038], ["N", 0.3333, 0.6667, 0.4038], ["N", 0.3333, 0.1667, 0.4038], ["N", 0.5, 0.5, 0.4038], ["N", 0.6667, 0.8333, 0.4038], ["N", 0.5, 0.0, 0.4038], ["N", 0.6667, 0.3333, 0.4038], ["N", 0.8333, 0.6667, 0.4038], ["N", 0.8333, 0.1667, 0.4038], ["Ga", 0.0, 0.5, 0.3636], ["Ga", 0.1667, 0.8333, 0.3636], ["Ga", 0.0, 0.0, 0.3636], ["Ga", 0.1667, 0.3333, 0.3636], ["Ga", 0.3333, 0.6667, 0.3636], ["Ga", 0.3333, 0.1667, 0.3636], ["Ga", 0.5, 0.5, 0.3636], ["Ga", 0.6667, 0.8333, 0.3636], ["Ga", 0.5, 0.0, 0.3636], ["Ga", 0.6667, 0.3333, 0.3636], ["Ga", 0.8333, 0.6667, 0.3636], ["Ga", 0.8333, 0.1667, 0.3636], ["N", 0.1667, 0.6667, 0.3504], ["N", 0.3333, 1.0, 0.3504], ["N", 0.1667, 0.1667, 0.3504], ["N", 0.3333, 0.5, 0.3504], ["N", 0.5, 0.8333, 0.3504], ["N", 0.5, 0.3333, 0.3504], ["N", 0.6667, 0.6667, 0.3504], ["N", 0.8333, 1.0, 0.3504], ["N", 0.6667, 0.1667, 0.3504], ["N", 0.8333, 0.5, 0.3504], ["N", 0.0, 0.8333, 0.3504], ["N", 1.0, 0.3333, 0.3504], ["H", 0.3333, 1.0, 0.3294], ["H", 0.1667, 0.1667, 0.3294], ["H", 0.3333, 0.5, 0.3294], ["H", 0.5, 0.8333, 0.3294], ["H", 0.6667, 0.6667, 0.3294], ["H", 0.6667, 0.1667, 0.3294], ["H", 0.8333, 0.5, 0.3294], ["H", 0.0, 0.8333, 0.3294], ["H", 1.0, 0.3333, 0.3294], ["Ga", 0.0078, 0.4983, 0.9976], ["Ga", 0.1643, 0.8238, 0.9963], ["Ga", 0.0007, 0.0035, 0.001], ["Ga", 0.1664, 0.331, 0.0079], ["Ga", 0.3418, 0.667, 0.9992], ["Ga", 0.3347, 0.1645, 0.9995], ["Ga", 0.5028, 0.4946, 0.9987], ["Ga", 0.6676, 0.8376, 0.9996], ["Ga", 0.493, 0.9997, 0.0008], ["Ga", 0.6729, 0.3314, 0.9994], ["Ga", 0.8329, 0.6647, 0.0071], ["Ga", 0.829, 0.1596, 0.9958], ["N", 0.1714, 0.6637, 0.0123], ["N", 0.3221, 0.9928, 0.0134], ["N", 0.1698, 0.1664, 0.0148], ["N", 0.3372, 0.4974, 0.0133], ["N", 0.5011, 0.8346, 0.0136], ["N", 0.505, 0.3312, 0.0131], ["N", 0.6658, 0.667, 0.0131], ["N", 0.8326, 0.0007, 0.0136], ["N", 0.6676, 0.1636, 0.0129], ["N", 0.8416, 0.5012, 0.0131], ["N", 0.002, 0.8332, 0.0121], ["N", 0.9955, 0.3269, 0.0125], ["Ga", 0.1675, 0.667, 0.0524], ["Ga", 0.3316, 0.9987, 0.0531], ["Ga", 0.1678, 0.1653, 0.0547], ["Ga", 0.3357, 0.5019, 0.0541], ["Ga", 0.5002, 0.8341, 0.0533], ["Ga", 0.5007, 0.3327, 0.0529], ["Ga", 0.6649, 0.6672, 0.0539], ["Ga", 0.8327, 0.0009, 0.0531], ["Ga", 0.667, 0.1658, 0.0528], ["Ga", 0.8342, 0.498, 0.0538], ["Ga", 0.0031, 0.8352, 0.0535], ["Ga", 0.9965, 0.3318, 0.0535], ["N", 0.0, 0.5, 0.0666], ["N", 0.1667, 0.8333, 0.0666], ["N", 0.0, 0.0, 0.0666], ["N", 0.1667, 0.3333, 0.0666], ["N", 0.3333, 0.6667, 0.0666], ["N", 0.3333, 0.1667, 0.0666], ["N", 0.5, 0.5, 0.0666], ["N", 0.6667, 0.8333, 0.0666], ["N", 0.5, 0.0, 0.0666], ["N", 0.6667, 0.3333, 0.0666], ["N", 0.8333, 0.6667, 0.0666], ["N", 0.8333, 0.1667, 0.0666], ["Ga", 0.0, 0.5, 0.1069], ["Ga", 0.1667, 0.8333, 0.1069], ["Ga", 0.0, 0.0, 0.1069], ["Ga", 0.1667, 0.3333, 0.1069], ["Ga", 0.3333, 0.6667, 0.1069], ["Ga", 0.3333, 0.1667, 0.1069], ["Ga", 0.5, 0.5, 0.1069], ["Ga", 0.6667, 0.8333, 0.1069], ["Ga", 0.5, 0.0, 0.1069], ["Ga", 0.6667, 0.3333, 0.1069], ["Ga", 0.8333, 0.6667, 0.1069], ["Ga", 0.8333, 0.1667, 0.1069], ["N", 0.1667, 0.6667, 0.1201], ["N", 0.3333, 1.0, 0.1201], ["N", 0.1667, 0.1667, 0.1201], ["N", 0.3333, 0.5, 0.1201], ["N", 0.5, 0.8333, 0.1201], ["N", 0.5, 0.3333, 0.1201], ["N", 0.6667, 0.6667, 0.1201], ["N", 0.8333, 1.0, 0.1201], ["N", 0.6667, 0.1667, 0.1201], ["N", 0.8333, 0.5, 0.1201], ["N", 0.0, 0.8333, 0.1201], ["N", 1.0, 0.3333, 0.1201], ["Ga", 0.1667, 0.6667, 0.1603], ["Ga", 0.3333, 1.0, 0.1603], ["Ga", 0.1667, 0.1667, 0.1603], ["Ga", 0.3333, 0.5, 0.1603], ["Ga", 0.5, 0.8333, 0.1603], ["Ga", 0.5, 0.3333, 0.1603], ["Ga", 0.6667, 0.6667, 0.1603], ["Ga", 0.8333, 1.0, 0.1603], ["Ga", 0.6667, 0.1667, 0.1603], ["Ga", 0.8333, 0.5, 0.1603], ["Ga", 0.0, 0.8333, 0.1603], ["Ga", 1.0, 0.3333, 0.1603], ["N", 0.0, 0.5, 0.1735], ["N", 0.1667, 0.8333, 0.1735], ["N", 0.0, 0.0, 0.1735], ["N", 0.1667, 0.3333, 0.1735], ["N", 0.3333, 0.6667, 0.1735], ["N", 0.3333, 0.1667, 0.1735], ["N", 0.5, 0.5, 0.1735], ["N", 0.6667, 0.8333, 0.1735], ["N", 0.5, 0.0, 0.1735], ["N", 0.6667, 0.3333, 0.1735], ["N", 0.8333, 0.6667, 0.1735], ["N", 0.8333, 0.1667, 0.1735], ["Ga", 0.0, 0.5, 0.2138], ["Ga", 0.1667, 0.8333, 0.2138], ["Ga", 0.0, 0.0, 0.2138], ["Ga", 0.1667, 0.3333, 0.2138], ["Ga", 0.3333, 0.6667, 0.2138], ["Ga", 0.3333, 0.1667, 0.2138], ["Ga", 0.5, 0.5, 0.2138], ["Ga", 0.6667, 0.8333, 0.2138], ["Ga", 0.5, 0.0, 0.2138], ["Ga", 0.6667, 0.3333, 0.2138], ["Ga", 0.8333, 0.6667, 0.2138], ["Ga", 0.8333, 0.1667, 0.2138], ["N", 0.1667, 0.6667, 0.2269], ["N", 0.3333, 1.0, 0.2269], ["N", 0.1667, 0.1667, 0.2269], ["N", 0.3333, 0.5, 0.2269], ["N", 0.5, 0.8333, 0.2269], ["N", 0.5, 0.3333, 0.2269], ["N", 0.6667, 0.6667, 0.2269], ["N", 0.8333, 1.0, 0.2269], ["N", 0.6667, 0.1667, 0.2269], ["N", 0.8333, 0.5, 0.2269], ["N", 0.0, 0.8333, 0.2269], ["N", 1.0, 0.3333, 0.2269], ["H", 0.3333, 1.0, 0.2479], ["H", 0.1667, 0.1667, 0.2479], ["H", 0.3333, 0.5, 0.2479], ["H", 0.5, 0.8333, 0.2479], ["H", 0.6667, 0.6667, 0.2479], ["H", 0.6667, 0.1667, 0.2479], ["H", 0.8333, 0.5, 0.2479], ["H", 0.0, 0.8333, 0.2479], ["H", 1.0, 0.3333, 0.2479], ["Y", 0.5783, 0.4514, 0.8191], ["O", 0.481, 0.2971, 0.6702], ["O", 0.1067, 0.0906, 0.6773], ["Y", 0.5955, 0.9577, 0.6925], ["O", 0.8429, 0.9028, 0.8557], ["Y", 0.6773, 0.3338, 0.8727], ["Y", 0.5493, 0.2045, 0.756], ["O", 0.0685, 0.9363, 0.9187], ["Ca", 0.5346, 0.3362, 0.9388], ["O", 0.6714, 0.1341, 0.7827], ["O", 0.459, 0.005, 0.9645], ["O", 0.3508, 0.2513, 0.9093], ["Y", 0.0488, 0.9933, 0.8762], ["O", 0.571, 0.4536, 0.7721], ["Ca", 0.9106, 0.6473, 0.6398], ["O", 0.0343, 0.4845, 0.9609], ["Ca", 0.129, 0.2317, 0.819], ["O", 0.8929, 0.1279, 0.8123], ["Y", 0.8218, 0.2854, 0.8144], ["O", 0.3534, 0.1961, 0.7355], ["Y", 0.3038, 0.7991, 0.6415], ["O", 0.3542, 0.4086, 0.8113], ["O", 0.201, 0.3627, 0.7215], ["O", 0.4956, 0.4993, 0.7185], ["O", 0.8524, 0.4867, 0.6786], ["O", 0.139, 0.7817, 0.9585], ["O", 0.7682, 0.7237, 0.9159], ["Y", 0.5724, 0.7114, 0.6415], ["O", 0.8692, 0.3289, 0.859], ["O", 0.6727, 0.8529, 0.9619], ["O", 0.0475, 0.5608, 0.9045], ["O", 0.3373, 0.9793, 0.6643], ["O", 0.3382, 0.6494, 0.617], ["Y", 0.5479, 0.6664, 0.935], ["Y", 0.1919, 0.9982, 0.7547], ["Y", 0.5474, 0.9128, 0.7618], ["O", 0.6807, 0.1267, 0.6636], ["O", 0.648, 0.3397, 0.6179], ["O", 0.7111, 0.3511, 0.963], ["Ca", 0.1667, 0.1922, 0.9369], ["O", 0.7005, 0.8754, 0.615], ["Y", 0.1678, 0.4535, 0.6407], ["O", 0.7668, 0.4722, 0.9083], ["O", 0.7638, 0.9248, 0.6773], ["O", 0.5379, 0.5534, 0.6104], ["Y", 0.6614, 0.4937, 0.689], ["Y", 0.3303, 0.3685, 0.7629], ["O", 0.8119, 0.1537, 0.9577], ["Y", 0.9559, 0.6983, 0.9179], ["Y", 0.6041, 0.0082, 0.9365], ["Y", 0.8682, 0.0647, 0.6409], ["O", 0.2627, 0.6506, 0.8497], ["O", 0.2948, 0.5577, 0.77], ["Ca", 0.9233, 0.0653, 0.7674], ["Ca", 0.7936, 0.0941, 0.8771], ["O", 0.3278, 0.1787, 0.9628], ["O", 0.9916, 0.282, 0.6624], ["Y", 0.3672, 0.5939, 0.7037], ["Y", 0.2176, 0.6495, 0.9352], ["O", 0.3364, 0.151, 0.6162], ["Y", 0.5156, 0.1389, 0.6428], ["Y", 0.6535, 0.664, 0.7472], ["O", 0.7197, 0.8613, 0.7741], ["Y", 0.4194, 0.3663, 0.6319], ["Y", 0.7518, 0.6754, 0.8674], ["Y", 0.1084, 0.581, 0.7687], ["O", 0.007, 0.0405, 0.9653], ["O", 0.1341, 0.8129, 0.617], ["Y", 0.1594, 0.9927, 0.6439], ["O", 0.7979, 0.5367, 0.8419], ["O", 0.581, 0.0688, 0.7286], ["O", 0.9994, 0.9978, 0.6169], ["O", 0.968, 0.4604, 0.7365], ["Y", 0.9214, 0.8897, 0.6962], ["O", 0.1314, 0.7661, 0.7462], ["Ca", 0.2845, 0.9877, 0.9363], ["O", 0.7088, 0.639, 0.6581], ["O", 0.3745, 0.6589, 0.9626], ["Y", 0.3709, 0.6172, 0.815], ["O", 0.5511, 0.4451, 0.8663], ["O", 0.5919, 0.6681, 0.8312], ["O", 0.4618, 0.9605, 0.6151], ["O", 0.0304, 0.7971, 0.6736], ["O", 0.3623, 0.8543, 0.9126], ["O", 0.9752, 0.113, 0.9031], ["O", 0.2146, 0.3328, 0.6136], ["O", 0.9877, 0.7517, 0.8741], ["Y", 0.3452, 0.3772, 0.8786], ["O", 0.3855, 0.0296, 0.7762], ["Y", 0.8553, 0.3561, 0.9324], ["Y", 0.7053, 0.8991, 0.8212], ["O", 0.5954, 0.9688, 0.8507], ["O", 0.3846, 0.5833, 0.9022], ["O", 0.4797, 0.8326, 0.8024], ["O", 0.1973, 0.1845, 0.8566], ["O", 0.0145, 0.5124, 0.6191], ["Y", 0.2966, 0.2596, 0.6966], ["Ca", 0.4789, 0.0295, 0.8182], ["Ca", 0.8312, 0.3356, 0.6433], ["O", 0.9967, 0.9714, 0.7359], ["O", 0.8409, 0.1928, 0.6125], ["O", 0.5404, 0.775, 0.7273], ["O", 0.5269, 0.5034, 0.9618], ["O", 0.1557, 0.5644, 0.6874], ["O", 0.1573, 0.1593, 0.7781], ["Y", 0.4447, 0.7908, 0.8793], ["O", 0.4462, 0.7643, 0.6709], ["O", 0.6793, 0.1815, 0.9062], ["Y", 0.0103, 0.6484, 0.7078], ["O", 0.0158, 0.4881, 0.808], ["Y", 0.021, 0.5695, 0.8571], ["Y", 0.8609, 0.943, 0.9324], ["Y", 0.0178, 0.3566, 0.704], ["O", 0.6022, 0.2626, 0.8272], ["O", 0.6413, 0.8818, 0.9067], ["O", 0.3476, 0.4589, 0.6656], ["O", 0.8089, 0.6693, 0.7188]]}, "structure_after_r2scan": {"lattice_angstrom": [[9.567, 5.524, 0.0], [-9.567, 5.524, 0.0], [0.0, 0.0, 48.6]], "sites_fractional": [["Ga", 0.005, 0.5024, 0.5806], ["Ga", 0.1637, 0.8315, 0.5791], ["Ga", 0.9979, 0.003, 0.579], ["Ga", 0.1713, 0.3322, 0.5768], ["Ga", 0.3356, 0.6648, 0.5786], ["Ga", 0.3299, 0.1619, 0.5777], ["Ga", 0.5037, 0.5104, 0.5742], ["Ga", 0.6733, 0.8451, 0.5779], ["Ga", 0.4952, 0.9939, 0.5783], ["Ga", 0.6604, 0.3322, 0.5801], ["Ga", 0.8327, 0.6681, 0.5689], ["Ga", 0.8339, 0.1727, 0.5762], ["N", 0.1681, 0.6679, 0.5654], ["N", 0.3293, 0.9966, 0.5644], ["N", 0.1656, 0.1632, 0.564], ["N", 0.3332, 0.5018, 0.5628], ["N", 0.5008, 0.8315, 0.5644], ["N", 0.4972, 0.335, 0.5648], ["N", 0.6715, 0.6772, 0.5623], ["N", 0.8375, 0.0069, 0.5634], ["N", 0.6605, 0.1666, 0.5648], ["N", 0.8333, 0.4984, 0.5658], ["N", 0.0007, 0.8365, 0.5643], ["N", 0.006, 0.34, 0.5644], ["Ga", 0.1671, 0.6667, 0.525], ["Ga", 0.3331, 0.9995, 0.5244], ["Ga", 0.1666, 0.1663, 0.5242], ["Ga", 0.3322, 0.5005, 0.5235], ["Ga", 0.4997, 0.8329, 0.5245], ["Ga", 0.4993, 0.3324, 0.5244], ["Ga", 0.6656, 0.6687, 0.5224], ["Ga", 0.8342, 0.0009, 0.524], ["Ga", 0.665, 0.166, 0.5247], ["Ga", 0.8336, 0.4966, 0.524], ["Ga", 0.0031, 0.8369, 0.5235], ["Ga", 0.0015, 0.3347, 0.5245], ["N", 0.0, 0.5, 0.5107], ["N", 0.1667, 0.8333, 0.5107], ["N", 0.0, 0.0, 0.5107], ["N", 0.1667, 0.3333, 0.5107], ["N", 0.3333, 0.6667, 0.5107], ["N", 0.3333, 0.1667, 0.5107], ["N", 0.5, 0.5, 0.5107], ["N", 0.6667, 0.8333, 0.5107], ["N", 0.5, 0.0, 0.5107], ["N", 0.6667, 0.3333, 0.5107], ["N", 0.8333, 0.6667, 0.5107], ["N", 0.8333, 0.1667, 0.5107], ["Ga", 0.0, 0.5, 0.4704], ["Ga", 0.1667, 0.8333, 0.4704], ["Ga", 0.0, 0.0, 0.4704], ["Ga", 0.1667, 0.3333, 0.4704], ["Ga", 0.3333, 0.6667, 0.4704], ["Ga", 0.3333, 0.1667, 0.4704], ["Ga", 0.5, 0.5, 0.4704], ["Ga", 0.6667, 0.8333, 0.4704], ["Ga", 0.5, 0.0, 0.4704], ["Ga", 0.6667, 0.3333, 0.4704], ["Ga", 0.8333, 0.6667, 0.4704], ["Ga", 0.8333, 0.1667, 0.4704], ["N", 0.1667, 0.6667, 0.4573], ["N", 0.3333, 1.0, 0.4573], ["N", 0.1667, 0.1667, 0.4573], ["N", 0.3333, 0.5, 0.4573], ["N", 0.5, 0.8333, 0.4573], ["N", 0.5, 0.3333, 0.4573], ["N", 0.6667, 0.6667, 0.4573], ["N", 0.8333, 1.0, 0.4573], ["N", 0.6667, 0.1667, 0.4573], ["N", 0.8333, 0.5, 0.4573], ["N", 0.0, 0.8333, 0.4573], ["N", 1.0, 0.3333, 0.4573], ["Ga", 0.1667, 0.6667, 0.417], ["Ga", 0.3333, 1.0, 0.417], ["Ga", 0.1667, 0.1667, 0.417], ["Ga", 0.3333, 0.5, 0.417], ["Ga", 0.5, 0.8333, 0.417], ["Ga", 0.5, 0.3333, 0.417], ["Ga", 0.6667, 0.6667, 0.417], ["Ga", 0.8333, 1.0, 0.417], ["Ga", 0.6667, 0.1667, 0.417], ["Ga", 0.8333, 0.5, 0.417], ["Ga", 0.0, 0.8333, 0.417], ["Ga", 1.0, 0.3333, 0.417], ["N", 0.0, 0.5, 0.4038], ["N", 0.1667, 0.8333, 0.4038], ["N", 0.0, 0.0, 0.4038], ["N", 0.1667, 0.3333, 0.4038], ["N", 0.3333, 0.6667, 0.4038], ["N", 0.3333, 0.1667, 0.4038], ["N", 0.5, 0.5, 0.4038], ["N", 0.6667, 0.8333, 0.4038], ["N", 0.5, 0.0, 0.4038], ["N", 0.6667, 0.3333, 0.4038], ["N", 0.8333, 0.6667, 0.4038], ["N", 0.8333, 0.1667, 0.4038], ["Ga", 0.0, 0.5, 0.3636], ["Ga", 0.1667, 0.8333, 0.3636], ["Ga", 0.0, 0.0, 0.3636], ["Ga", 0.1667, 0.3333, 0.3636], ["Ga", 0.3333, 0.6667, 0.3636], ["Ga", 0.3333, 0.1667, 0.3636], ["Ga", 0.5, 0.5, 0.3636], ["Ga", 0.6667, 0.8333, 0.3636], ["Ga", 0.5, 0.0, 0.3636], ["Ga", 0.6667, 0.3333, 0.3636], ["Ga", 0.8333, 0.6667, 0.3636], ["Ga", 0.8333, 0.1667, 0.3636], ["N", 0.1667, 0.6667, 0.3504], ["N", 0.3333, 1.0, 0.3504], ["N", 0.1667, 0.1667, 0.3504], ["N", 0.3333, 0.5, 0.3504], ["N", 0.5, 0.8333, 0.3504], ["N", 0.5, 0.3333, 0.3504], ["N", 0.6667, 0.6667, 0.3504], ["N", 0.8333, 1.0, 0.3504], ["N", 0.6667, 0.1667, 0.3504], ["N", 0.8333, 0.5, 0.3504], ["N", 0.0, 0.8333, 0.3504], ["N", 1.0, 0.3333, 0.3504], ["H", 0.3333, 1.0, 0.3294], ["H", 0.1667, 0.1667, 0.3294], ["H", 0.3333, 0.5, 0.3294], ["H", 0.5, 0.8333, 0.3294], ["H", 0.6667, 0.6667, 0.3294], ["H", 0.6667, 0.1667, 0.3294], ["H", 0.8333, 0.5, 0.3294], ["H", 0.0, 0.8333, 0.3294], ["H", 1.0, 0.3333, 0.3294], ["Ga", 0.0067, 0.4979, 0.9973], ["Ga", 0.1627, 0.8237, 0.9965], ["Ga", 0.9993, 0.0041, 0.001], ["Ga", 0.1655, 0.3312, 0.0075], ["Ga", 0.3402, 0.6667, 0.9989], ["Ga", 0.3337, 0.165, 0.9994], ["Ga", 0.5027, 0.4959, 0.9986], ["Ga", 0.6662, 0.8376, 0.9996], ["Ga", 0.4911, 0.9988, 0.0008], ["Ga", 0.6713, 0.3309, 0.9992], ["Ga", 0.8321, 0.6645, 0.0067], ["Ga", 0.8274, 0.1593, 0.9955], ["N", 0.1701, 0.6635, 0.0121], ["N", 0.3211, 0.9933, 0.0135], ["N", 0.169, 0.1666, 0.0148], ["N", 0.3365, 0.4978, 0.0132], ["N", 0.4995, 0.8339, 0.0135], ["N", 0.5042, 0.3319, 0.0129], ["N", 0.6656, 0.6677, 0.0131], ["N", 0.8311, 0.0008, 0.0136], ["N", 0.6661, 0.163, 0.0128], ["N", 0.8405, 0.5007, 0.0128], ["N", 0.0009, 0.8335, 0.0122], ["N", 0.9945, 0.3268, 0.0123], ["Ga", 0.1675, 0.6669, 0.0523], ["Ga", 0.3313, 0.9988, 0.053], ["Ga", 0.1677, 0.1655, 0.0545], ["Ga", 0.3356, 0.5019, 0.0538], ["Ga", 0.4999, 0.834, 0.0531], ["Ga", 0.5006, 0.3328, 0.0528], ["Ga", 0.665, 0.6674, 0.0537], ["Ga", 0.8323, 0.001, 0.053], ["Ga", 0.6668, 0.1656, 0.0526], ["Ga", 0.8342, 0.498, 0.0536], ["Ga", 0.0028, 0.8352, 0.0534], ["Ga", 0.9962, 0.3317, 0.0532], ["N", 0.0, 0.5, 0.0666], ["N", 0.1667, 0.8333, 0.0666], ["N", 0.0, 0.0, 0.0666], ["N", 0.1667, 0.3333, 0.0666], ["N", 0.3333, 0.6667, 0.0666], ["N", 0.3333, 0.1667, 0.0666], ["N", 0.5, 0.5, 0.0666], ["N", 0.6667, 0.8333, 0.0666], ["N", 0.5, 0.0, 0.0666], ["N", 0.6667, 0.3333, 0.0666], ["N", 0.8333, 0.6667, 0.0666], ["N", 0.8333, 0.1667, 0.0666], ["Ga", 0.0, 0.5, 0.1069], ["Ga", 0.1667, 0.8333, 0.1069], ["Ga", 0.0, 0.0, 0.1069], ["Ga", 0.1667, 0.3333, 0.1069], ["Ga", 0.3333, 0.6667, 0.1069], ["Ga", 0.3333, 0.1667, 0.1069], ["Ga", 0.5, 0.5, 0.1069], ["Ga", 0.6667, 0.8333, 0.1069], ["Ga", 0.5, 0.0, 0.1069], ["Ga", 0.6667, 0.3333, 0.1069], ["Ga", 0.8333, 0.6667, 0.1069], ["Ga", 0.8333, 0.1667, 0.1069], ["N", 0.1667, 0.6667, 0.1201], ["N", 0.3333, 1.0, 0.1201], ["N", 0.1667, 0.1667, 0.1201], ["N", 0.3333, 0.5, 0.1201], ["N", 0.5, 0.8333, 0.1201], ["N", 0.5, 0.3333, 0.1201], ["N", 0.6667, 0.6667, 0.1201], ["N", 0.8333, 1.0, 0.1201], ["N", 0.6667, 0.1667, 0.1201], ["N", 0.8333, 0.5, 0.1201], ["N", 0.0, 0.8333, 0.1201], ["N", 1.0, 0.3333, 0.1201], ["Ga", 0.1667, 0.6667, 0.1603], ["Ga", 0.3333, 1.0, 0.1603], ["Ga", 0.1667, 0.1667, 0.1603], ["Ga", 0.3333, 0.5, 0.1603], ["Ga", 0.5, 0.8333, 0.1603], ["Ga", 0.5, 0.3333, 0.1603], ["Ga", 0.6667, 0.6667, 0.1603], ["Ga", 0.8333, 1.0, 0.1603], ["Ga", 0.6667, 0.1667, 0.1603], ["Ga", 0.8333, 0.5, 0.1603], ["Ga", 0.0, 0.8333, 0.1603], ["Ga", 1.0, 0.3333, 0.1603], ["N", 0.0, 0.5, 0.1735], ["N", 0.1667, 0.8333, 0.1735], ["N", 0.0, 0.0, 0.1735], ["N", 0.1667, 0.3333, 0.1735], ["N", 0.3333, 0.6667, 0.1735], ["N", 0.3333, 0.1667, 0.1735], ["N", 0.5, 0.5, 0.1735], ["N", 0.6667, 0.8333, 0.1735], ["N", 0.5, 0.0, 0.1735], ["N", 0.6667, 0.3333, 0.1735], ["N", 0.8333, 0.6667, 0.1735], ["N", 0.8333, 0.1667, 0.1735], ["Ga", 0.0, 0.5, 0.2138], ["Ga", 0.1667, 0.8333, 0.2138], ["Ga", 0.0, 0.0, 0.2138], ["Ga", 0.1667, 0.3333, 0.2138], ["Ga", 0.3333, 0.6667, 0.2138], ["Ga", 0.3333, 0.1667, 0.2138], ["Ga", 0.5, 0.5, 0.2138], ["Ga", 0.6667, 0.8333, 0.2138], ["Ga", 0.5, 0.0, 0.2138], ["Ga", 0.6667, 0.3333, 0.2138], ["Ga", 0.8333, 0.6667, 0.2138], ["Ga", 0.8333, 0.1667, 0.2138], ["N", 0.1667, 0.6667, 0.2269], ["N", 0.3333, 1.0, 0.2269], ["N", 0.1667, 0.1667, 0.2269], ["N", 0.3333, 0.5, 0.2269], ["N", 0.5, 0.8333, 0.2269], ["N", 0.5, 0.3333, 0.2269], ["N", 0.6667, 0.6667, 0.2269], ["N", 0.8333, 1.0, 0.2269], ["N", 0.6667, 0.1667, 0.2269], ["N", 0.8333, 0.5, 0.2269], ["N", 0.0, 0.8333, 0.2269], ["N", 1.0, 0.3333, 0.2269], ["H", 0.3333, 1.0, 0.2479], ["H", 0.1667, 0.1667, 0.2479], ["H", 0.3333, 0.5, 0.2479], ["H", 0.5, 0.8333, 0.2479], ["H", 0.6667, 0.6667, 0.2479], ["H", 0.6667, 0.1667, 0.2479], ["H", 0.8333, 0.5, 0.2479], ["H", 0.0, 0.8333, 0.2479], ["H", 1.0, 0.3333, 0.2479], ["Y", 0.5699, 0.4556, 0.8193], ["O", 0.4731, 0.2967, 0.6707], ["O", 0.101, 0.0919, 0.6769], ["Y", 0.5895, 0.9584, 0.6922], ["O", 0.8357, 0.9087, 0.8556], ["Y", 0.6685, 0.3392, 0.8728], ["Y", 0.5404, 0.2048, 0.7552], ["O", 0.0643, 0.9419, 0.9188], ["Ca", 0.5314, 0.3409, 0.9385], ["O", 0.6607, 0.139, 0.7828], ["O", 0.451, 0.9978, 0.9648], ["O", 0.3477, 0.2664, 0.9095], ["Y", 0.0394, 0.9973, 0.8765], ["O", 0.562, 0.4632, 0.7724], ["Ca", 0.9022, 0.6443, 0.6404], ["O", 0.0309, 0.4823, 0.9605], ["Ca", 0.121, 0.2349, 0.8194], ["O", 0.8853, 0.134, 0.812], ["Y", 0.8121, 0.2892, 0.8145], ["O", 0.3462, 0.2004, 0.7359], ["Y", 0.2983, 0.7985, 0.6414], ["O", 0.3457, 0.4113, 0.8123], ["O", 0.1939, 0.3664, 0.7216], ["O", 0.4888, 0.5023, 0.7184], ["O", 0.8453, 0.4862, 0.6789], ["O", 0.1318, 0.7807, 0.9587], ["O", 0.7633, 0.7303, 0.9154], ["Y", 0.5676, 0.7124, 0.6414], ["O", 0.8594, 0.3328, 0.8589], ["O", 0.6671, 0.8529, 0.962], ["O", 0.0389, 0.5626, 0.9043], ["O", 0.3313, 0.9778, 0.6644], ["O", 0.3334, 0.6496, 0.6168], ["Y", 0.5421, 0.6695, 0.9346], ["Y", 0.1841, 0.0023, 0.7552], ["Y", 0.5422, 0.9177, 0.7616], ["O", 0.6747, 0.1242, 0.6628], ["O", 0.6453, 0.3384, 0.6178], ["O", 0.7047, 0.3484, 0.9628], ["Ca", 0.1624, 0.1909, 0.9365], ["O", 0.6968, 0.8766, 0.615], ["Y", 0.1612, 0.4534, 0.6408], ["O", 0.7604, 0.4763, 0.9087], ["O", 0.7578, 0.9242, 0.6773], ["O", 0.5323, 0.5535, 0.6105], ["Y", 0.654, 0.4933, 0.6895], ["Y", 0.3227, 0.3731, 0.7633], ["O", 0.8069, 0.1524, 0.9574], ["Y", 0.9496, 0.7025, 0.9172], ["Y", 0.5988, 0.013, 0.9362], ["Y", 0.865, 0.0663, 0.6412], ["O", 0.2547, 0.6557, 0.8494], ["O", 0.2819, 0.5575, 0.771], ["Ca", 0.9182, 0.0713, 0.7673], ["Ca", 0.7852, 0.0978, 0.8769], ["O", 0.3259, 0.1796, 0.9627], ["O", 0.9859, 0.2839, 0.6631], ["Y", 0.3603, 0.5961, 0.7033], ["Y", 0.2113, 0.6496, 0.9345], ["O", 0.3323, 0.1529, 0.6163], ["Y", 0.5084, 0.1389, 0.6429], ["Y", 0.6461, 0.6684, 0.7469], ["O", 0.7145, 0.8682, 0.7736], ["Y", 0.4145, 0.3678, 0.6324], ["Y", 0.743, 0.6807, 0.8672], ["Y", 0.0994, 0.5873, 0.7692], ["O", 0.0031, 0.0434, 0.9655], ["O", 0.1303, 0.8137, 0.6168], ["Y", 0.1535, 0.9919, 0.6439], ["O", 0.7888, 0.5403, 0.8424], ["O", 0.5785, 0.0735, 0.7282], ["O", 0.9957, 0.9995, 0.6168], ["O", 0.9637, 0.4673, 0.7365], ["Y", 0.9174, 0.8935, 0.6964], ["O", 0.119, 0.7703, 0.7463], ["Ca", 0.2775, 0.9856, 0.9368], ["O", 0.698, 0.632, 0.6576], ["O", 0.3665, 0.6561, 0.9621], ["Y", 0.3643, 0.6217, 0.815], ["O", 0.5435, 0.4523, 0.8664], ["O", 0.5851, 0.6741, 0.8313], ["O", 0.4565, 0.9617, 0.6151], ["O", 0.0226, 0.7982, 0.6733], ["O", 0.3541, 0.8568, 0.9124], ["O", 0.9663, 0.1178, 0.9035], ["O", 0.2105, 0.3347, 0.6137], ["O", 0.9806, 0.7566, 0.8737], ["Y", 0.3368, 0.3851, 0.8784], ["O", 0.3776, 0.028, 0.7752], ["Y", 0.8504, 0.3595, 0.9318], ["Y", 0.6982, 0.9041, 0.8209], ["O", 0.5881, 0.9734, 0.8504], ["O", 0.3767, 0.5893, 0.902], ["O", 0.4739, 0.8366, 0.8021], ["O", 0.1867, 0.1889, 0.8574], ["O", 0.0096, 0.5122, 0.6191], ["Y", 0.289, 0.2624, 0.697], ["Ca", 0.4734, 0.0345, 0.8175], ["Ca", 0.8259, 0.3349, 0.6434], ["O", 0.9916, 0.9788, 0.7357], ["O", 0.8433, 0.1963, 0.6125], ["O", 0.5295, 0.7769, 0.7273], ["O", 0.5302, 0.5105, 0.9618], ["O", 0.1498, 0.5687, 0.6872], ["O", 0.1508, 0.1623, 0.7786], ["Y", 0.4372, 0.7953, 0.879], ["O", 0.4414, 0.7653, 0.6706], ["O", 0.6713, 0.1861, 0.9063], ["Y", 0.003, 0.6514, 0.7079], ["O", 0.0024, 0.4932, 0.808], ["Y", 0.0113, 0.5726, 0.8567], ["Y", 0.8548, 0.9485, 0.9328], ["Y", 0.0114, 0.3621, 0.7042], ["O", 0.5925, 0.2665, 0.8276], ["O", 0.6323, 0.8844, 0.9066], ["O", 0.3406, 0.4595, 0.6657], ["O", 0.8021, 0.6729, 0.7185]]}, "definitions": "The barrier for holes is the channel's valence edge less the insulator's, and that for electrons is the insulator's conduction edge less the channel's. By our own rule, the glass's valence edge passes over one filled level for every 20 anions, which in oxides usually puts it 0.2 to 0.7 eV under the highest, and with nitrogen can put it further. Its conduction edge passes over up to as many empty levels that are spread over fewer than ten atoms.", "run_times": ["r²SCAN and HSE06 on the channel's crystal (4 atoms): 11 s on 16 vCPUs (Intel Xeon).", "melt, quench and vibrations of the glass with PET-MAD, 6 runs (96 atoms): 1,374 to 2,374 s each on 4 vCPUs (AMD EPYC).", "r²SCAN relaxation of the glass in the DFT code, 6 runs (96 atoms): 204 to 622 s each on 16 vCPUs (AMD EPYC, Intel Xeon).", "levels of the glass in the DFT code, once with HSE06 and twice with dielectric-dependent PBE0, 6 runs (96 atoms): 176 to 250 s each on 16 vCPUs (AMD EPYC).", "melt and quench of the insulator on the channel with PET-MAD, 10 runs (285 atoms): 653 to 2,272 s each on 16 vCPUs (AMD EPYC, Intel Xeon).", "r²SCAN relaxation of the stack in the DFT code, 10 runs (375 atoms): 393 to 1,110 s each on 16 vCPUs (AMD EPYC, Intel Xeon)."]}